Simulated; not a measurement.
{"formula": "Pb4Hf2Sb2O13", "space_group": "Imm2", "property": "Bader charges", "method": {"name": "r²SCAN, with Bader's analysis of the density", "program": "our DFT code", "known_error": "In our tests on over 100 crystals, our DFT code's and VASP's mean charges of an element differed by 0.01 e in the median, and by about 0.3 e at most, in perchlorates, where our DFT code's match a calculation with all the electrons."}, "notes": ["Sites are numbered by element in the order of the structure's list, and are given only where an element's atoms differ by 0.05 e or more.", "A Bader charge is not an oxidation state: in a salt it's usually smaller, and in an alloy it also counts how the atoms share the space.", "Our own script averages the atoms' charges, and gives any maximum of the density on a bond between two like atoms of a non-metal or metalloid to those atoms.", "The values leave out spin–orbit coupling.", "The remaining notes are on the crystal's structure and ground state.", "The gap in r²SCAN is typically 20 to 30% too narrow, by our tests.", "With spin–orbit coupling a gap in r²SCAN is usually too narrow, so it needn't be nearer the real one than the gap without."], "structure": {"cell": {"a": 7.527, "b": 7.56, "c": 10.646}, "sites": [["Pb", "4c", 0.2468, 0, 0], ["Pb", "4d", 0, 0.2513, 0.2533], ["Hf", "4d", 0, 0.2515, 0.7524], ["Sb", "4c", 0.2507, 0, 0.5022], ["O", "2a", 0, 0, 0.1311], ["O", "2a", 0, 0, 0.435], ["O", "2a", 0, 0, 0.8356], ["O", "2b", 0, 0.5, 0.0674], ["O", "2b", 0, 0.5, 0.6779], ["O", "8e", 0.2014, 0.3127, 0.8785], ["O", "8e", 0.2039, 0.1892, 0.626]], "relaxed_in": "r²SCAN", "starting_structure": "a calculated one from the Materials Project"}, "values": {"mean_charges_e": {"Pb": 1.39, "Hf": 2.74, "Sb": 3.11, "O": -1.33}, "charges_of_unlike_sites_e": {"O1": -1.2, "O2": -1.32, "O3": -1.37, "O4": -1.33, "O5": -1.36, "O6": -1.34, "O7": -1.34}, "mean_basin_volumes_Å3": {"Pb": 21.9, "Hf": 9.9, "Sb": 8.9, "O": 13.7}}, "ground_state": {"method": "r²SCAN", "program": "our DFT code", "energy_above_hull_meV_per_atom": 0, "magnetic_order": "none"}, "run_times": {"this_property": ["Our DFT code, r²SCAN single point with Bader charges (21 atoms, 5×5×5 k-mesh): 67 s on 4 vCPUs (Intel Xeon)."]}}